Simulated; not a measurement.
{"formula": "Nd(SO4)(OH)", "space_group": "P2_1/c", "property": "point defect", "of": {"defect": "Ca on Nd's site"}, "method": {"name": "HSE06 supercell at one k-point, with the atoms held where r²SCAN left them after a search in PBEsol, and corrected for its size", "program": "VASP 6.6.1, with our DFT code for the band gap and the permittivities, and pydefect 0.10.1 for the correction", "known_error": "Only two deep acceptors' levels were checked, which were 0.06 and 0.13 eV deeper than measured; it binds localised holes less deeply than our study in r²SCAN, by up to 2 eV in the widest gaps."}, "notes": ["Charges from +1 to −1 were calculated, in a supercell of 128 atoms whose images lie 9.6 Å apart. There, at one mean-value k-point, away from Γ, VASP relaxed ten defect structures with PBEsol, and then, with r²SCAN, the best at each charge that the defect held. A relaxation stops, often at its first step in the second functional, once it is predicted to gain under 4 meV more in the first or 8 meV in the second, and that gain is counted. One that runs out of steps may have up to 50 meV left. The size correction (after Kumagai and Oba) uses a static permittivity of 7.7 to 10.5 by axis.", "Only the nearest neighbours are listed, so longer bonds may be left out.", "The remaining notes are on the crystal's structure and ground state.", "Nd is calculated as trivalent, with its 4f electrons held in the core, so their moment and levels are left out. Its PAW file is pslibrary's, regenerated with an added f projector that was set by agreement with VASP.", "The gap in r²SCAN is usually too narrow, but the 4f levels that are left out, above all Pr's and Tb's, can really lie inside a wide gap, and make the real one narrower still."], "caution": "Some of these results are doubtful; see the notes after them.", "structure": {"cell": {"a": 4.491, "b": 12.491, "c": 7.043, "beta": 111.34}, "sites": [["Nd", "4e", 0.1642, 0.0644, 0.3019], ["H", "4e", 0.2101, 0.6543, 0.9742], ["S", "4e", 0.4052, 0.1455, 0.8869], ["O", "4e", 0.198, 0.0687, 0.9488], ["O", "4e", 0.2278, 0.2455, 0.8185], ["O", "4e", 0.2363, 0.5852, 0.0413], ["O", "4e", 0.3014, 0.6654, 0.4386], ["O", "4e", 0.4717, 0.0963, 0.7157]], "relaxed_in": "r²SCAN", "starting_structure": "a measured one from the Crystallography Open Database"}, "values": {"host_band_gap_eV": 7.38, "stable_charges": [0, -1], "further_charges_may_be_stable": true, "transition_levels": [{"charges": "0/-1", "above_valence_band_eV": 0.98, "below_conduction_band_eV": 6.4}]}, "ground_state": {"method": "r²SCAN", "program": "our DFT code", "energy_above_hull_meV_per_atom": 0, "magnetic_order_without_4f_moments": "none"}, "notes_on_the_results": {"notes": ["VASP then ran HSE06 on two of the defect's structures and on the perfect cell, with the atoms held. Those are the states that were stable in r²SCAN or might become so, and the hybrid hasn't tested any other charge. The valence-band top is the perfect cell's highest level, moved by r²SCAN's step from its k-point to the true top, and the gap of 7.4 eV is HSE06's by our DFT code. The 4f electrons of Nd are held in the core, so any band edge, level or trapping that they would bring is left out.", "As the Fermi level rises through the gap, the defect's charge goes from 0 to −1. (0/−1) lies 0.98 eV above the valence-band top and 6.40 eV below the conduction-band bottom. No positive state was found to be stable in the gap (but no starting structure put a second hole into the first one's distortion).", "Counting from the valence-band top, the study from r²SCAN's energies, in the same gap, has (0/−1) at 1.85 eV. That study's energy at a charge of 0 isn't plain r²SCAN's, whose self-interaction tends to spread a carrier. The trapped hole's energy is taken from its orbital, as calculated in the same structure without that carrier.", "At a charge of −1, it has 9 O at 2.38 to 2.88 Å and 2 H at 2.89 to 2.92 Å, where Nd had 9 O at 2.39 to 2.76 Å and 2 H at 2.91 Å. At a charge of 0, with one unpaired electron and 82% of the atoms' spin on one O, it has 8 O at 2.29 to 2.83 Å and 1 H at 2.95 Å, where Nd had 9 O at 2.39 to 2.76 Å and 1 H at 2.90 Å (of which 1 O is now 3.08 Å away).", "With self-interaction taken out, the study in r²SCAN traps a hole 1.85 eV from the valence-band top, at a charge of 0. Methods can differ by half an eV or more on such a carrier, even on one structure.", "HSE06 often makes so wide a gap too narrow, by a few tenths of an eV or, in the widest, by over 2 eV, so levels may lie further from one edge or both than is given, and one just inside the true gap may be missed."]}, "run_times": {"this_property": ["Our DFT code, r²SCAN single point (32 atoms, 24 k-points): 28 s on 4 vCPUs (Intel Xeon).", "Our DFT code, HSE06 single point with band energies (32 atoms, 12 k-points, bands at 4 k-points): 2.2 min on 16 vCPUs (Intel Xeon).", "Our DFT code, r²SCAN single point with band energies (32 atoms, 56 k-points, bands at 4 k-points): 10 s on 16 vCPUs (Intel Xeon).", "Our DFT code, r²SCAN DFPT Γ-point phonons, permittivity and Born charges with their ground state (32 atoms, 24 k-points): 18 min on 16 vCPUs (Intel Xeon).", "pydefect, finite-size charge corrections, 17 runs: 2 to 5 s each on 4 vCPUs, summing to 45 s.", "Its runs, timed or not, include those on the perfect crystal, and the semilocal search for the defect's structures."]}}